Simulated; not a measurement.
{"formula": "Mg2RhAl4Ge2", "space_group": "I4/mmm", "property": "orbital make-up of the electronic states", "method": {"name": "r²SCAN, with Löwdin's projections of the states", "program": "our DFT code", "known_error": "In our tests on 61 crystals, our DFT code and VASP agreed within 0.05 eV on a centre and 1 point on a share nine times in ten, but another choice of orbitals often changes a share by 10 to 60% of itself, and typically moves a centre by 0.1 eV, or by 0.3 for an early metal's d and 0.7 for a metal's p."}, "notes": ["Our DFT code projects the states on free atoms' orbitals, made orthogonal by Löwdin's method, and our own script averages over energy, so counts and shares are approximate.", "A shell's centre is the mean energy of the middle 80% of its filled states, over all its element's atoms, and its marks are the means around their 10% and 90% points. Its count includes its share of the bonds, so a formally empty shell has one too.", "Energies are from the Fermi level, and states are counted down to −12 eV, or −17 for Al 3p, Ge 4s and Ge 4p. A shell may have gaps between its marks, so its centre is a mean and needn't be a level. Weight in a distant band can pull a mark far out, and the centre too.", "Densities of states are of both spins, and are converged to about 5%, except beside narrow peaks and in dips. Those at the Fermi level are averaged over about 0.1 eV, so beside a steep edge they take in its tail.", "The rest of the states lies in shells that aren't named, such as most elements' outer s, or in no orbital, as between the atoms. Most metals' empty p shells aren't projected on, so their neighbours' counts and shares take in part of that weight."], "structure": {"cell": {"a": 4.064, "c": 19.386}, "sites": [["Mg", "4e", 0, 0, 0.1945], ["Rh", "2a", 0, 0, 0], ["Al", "8g", 0, 0.5, 0.0734], ["Ge", "4e", 0, 0, 0.3342]], "relaxed_in": "r²SCAN", "starting_structure": "a calculated one, made by putting other elements into a structure from the Materials Project or the Crystallography Open Database and relaxing it with the learned potential PET-OMat"}, "values": {"filled_shells": {"Rh 4d": {"electrons_per_atom": 8.6, "centre_eV": -3.83, "lower_mark_eV": -5.6, "upper_mark_eV": -2.1}, "Al 3p": {"electrons_per_atom": 2.1, "centre_eV": -4.64, "lower_mark_eV": -9.6, "upper_mark_eV": -1.3}, "Ge 4s": {"electrons_per_atom": 1.5, "centre_eV": -8.95, "lower_mark_eV": -11.1, "upper_mark_eV": -4.3}, "Ge 4p": {"electrons_per_atom": 3.7, "centre_eV": -3.37, "lower_mark_eV": -6.6, "upper_mark_eV": -1.2}}, "states_at_the_fermi_level_per_eV_per_atom": 0.14, "mean_states_per_eV_per_atom_in_ranges_from_the_fermi_level": {"−1.5 to 0 eV": 0.22, "−0.3 to 0 eV": 0.12, "0 to 0.3 eV": 0.18, "0 to 1.5 eV": 0.35}, "shares_at_the_fermi_level_percent": {"Al 3p": 44, "Ge 4p": 23, "Rh 4d": 5, "Ge 4s": 3, "the rest": 26}, "states_at_the_fermi_level_per_eV_per_atom_of_its_element": {"Rh 4d": 0.064, "Al 3p": 0.14, "Ge 4s": 0.016, "Ge 4p": 0.14}}, "ground_state": {"method": "r²SCAN", "program": "our DFT code", "energy_above_hull_meV_per_atom": 24, "magnetic_order": "none"}, "notes_on_the_results": {"notes": ["Within 1.5 eV of the Fermi level the density of states, per eV and atom and averaged over about 0.1 eV, is highest (0.52) at the upper end of that range. Within 1.5 eV of the Fermi level it is lowest (0.12) at −0.15 eV."]}, "run_times": {"this_property": ["Our DFT code, r²SCAN single point with density of states (9 atoms, 9×9×9 k-mesh, 17×17×17 k-mesh for the density of states): 17 s on 16 vCPUs (AMD EPYC)."]}}